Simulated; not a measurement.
{"formula": "Rb2TeBr6", "space_group": "I4/m", "property": "Seebeck coefficient against doping and temperature", "of": {"carriers": "electrons"}, "method": {"name": "Boltzmann equation at a constant relaxation time, on r²SCAN's bands with spin–orbit coupling and without rVV10", "program": "The DFT code and BoltzTraP2 26.3.1", "known_error": "In our only tests with gaps over 1 eV in r²SCAN, on three oxides and TiCoSb, whose gaps reach 2.2 eV, it fell short of all 14 measured coefficients, typically by a third."}, "notes": ["BoltzTraP2 interpolated the bands from 258 k-points that symmetry leaves distinct, and misses further points near the edges by about 1 meV.", "Each mass is that of one parabolic band with as many electrons and the same conductivity or Seebeck coefficient.", "The values without an axis are for grains of all orientations side by side.", "While one sign of carrier conducts, the coefficient depends on how the relaxation time changes with energy, and not on its length. The second set of values has scattering in proportion to the density of states, which in doped crystals missed measurements by more, nearly always falling short, and sometimes had the wrong sign.", "The highest power factor is sought among the dopings of 10¹⁷ to 10²¹ per cm³ that give the coefficient the carriers' own sign, and leave the Fermi level within 0.5 eV of the gap.", "Doping only moves the Fermi level in the static crystal's bands, which is crude at 10²¹ per cm³. Phonon drag and polarons are left out, and whether the crystal can be so doped or so heated isn't calculated.", "The remaining notes are on the crystal's structure and ground state.", "The gap of a halide in r²SCAN+rVV10 is typically 25 to 35% too narrow, by our tests."], "values": {"net_doping_per_cm3": [1e+18, 1e+19, 1e+20, 1e+21], "seebeck_coefficient_microvolt_per_K": {"300 K": [-530, -334, -153, -42], "600 K": [-623, -426, -233, -72], "900 K": [-671, -473, -277, -92]}, "seebeck_coefficient_with_scattering_by_density_of_states_microvolt_per_K": {"300 K": [-473, -278, -104, 14], "600 K": [-560, -362, -171, -13], "900 K": [-610, -412, -217, -40]}, "seebeck_coefficient_by_axis_microvolt_per_K": {"a": {"300 K": [-530, -334, -153, -41], "600 K": [-623, -425, -233, -72], "900 K": [-670, -472, -276, -92]}, "c": {"300 K": [-530, -334, -153, -43], "600 K": [-624, -426, -234, -73], "900 K": [-672, -473, -277, -93]}}, "conductivity_over_relaxation_time_1e18_per_ohm_m_s": {"300 K": [0.052, 0.52, 5.0, 33], "600 K": [0.043, 0.43, 4.2, 28], "900 K": [0.034, 0.34, 3.3, 23]}, "conductivity_over_relaxation_time_by_axis_1e18_per_ohm_m_s": {"a": {"300 K": [0.051, 0.51, 4.9, 33], "600 K": [0.043, 0.42, 4.1, 28], "900 K": [0.033, 0.33, 3.2, 23]}, "c": {"300 K": [0.054, 0.54, 5.2, 35], "600 K": [0.045, 0.45, 4.3, 30], "900 K": [0.036, 0.36, 3.4, 25]}}, "fermi_level_above_the_conduction_band_bottom_eV": {"300 K": [-0.09, -0.03, 0.04, 0.21], "600 K": [-0.25, -0.13, 0.0, 0.19], "900 K": [-0.44, -0.26, -0.07, 0.16]}, "conductivity_mass_in_electron_masses": {"300 K": [0.54, 0.54, 0.57, 0.84], "600 K": [0.65, 0.65, 0.68, 0.99], "900 K": [0.82, 0.83, 0.86, 1.2]}, "seebeck_mass_in_electron_masses": {"300 K": [1.3, 1.3, 1.4, 1.4], "600 K": [1.4, 1.4, 1.4, 1.2], "900 K": [1.3, 1.3, 1.3, 1.1]}, "highest_power_factor_over_relaxation_time_1e10_W_per_m_K2_s": {"300 K": 12, "600 K": 26, "900 K": 32}, "doping_at_that_power_factor_per_cm3": {"300 K": 1e+20, "600 K": 3e+20, "900 K": 3e+20}, "seebeck_coefficient_at_that_power_factor_microvolt_per_K": {"300 K": -135, "600 K": -163, "900 K": -182}, "gap_of_these_bands_eV": 2.06}, "structure": {"cell": {"a": 7.484, "c": 10.95}, "sites": [["Rb", "4d", 0, 0.5, 0.25], ["Te", "2a", 0, 0, 0], ["Br", "4e", 0, 0, 0.248], ["Br", "8h", 0.2205, 0.287, 0]], "relaxed_in": "r²SCAN+rVV10", "starting_structure": "a calculated one from the Materials Project"}, "ground_state": {"method": "r²SCAN+rVV10", "program": "dft", "energy_above_hull_meV_per_atom": 0, "magnetic_order": "none"}, "notes_on_the_results": {"notes": ["The bands have a gap of 2.06 eV, against a gap of 2.15 eV without spin–orbit coupling.", "Within 0.3 eV of their bottom, the conduction bands have minima at the zone-boundary point k = (0.5, 0, 0.5) (4 valleys) and at Γ (one valley, 0.19 eV higher). Here k is in the reciprocal axes of the conventional cell. Valleys with a barrier of under 15 meV between them count as one."]}, "run_times": {"this_property": ["r²SCAN single point, 2 runs (9 atoms): 5 s (3×3×3 k-mesh) and 8 s (5×5×5 k-mesh) on 4 vCPUs (AMD EPYC).", "r²SCAN single point with band energies, 2 runs (9 atoms, 3×3×3 k-mesh): 11 s (bands at 45 k-points) and 12 s (bands at 55 k-points) on 4 vCPUs (AMD EPYC).", "r²SCAN+SOC single point with band energies, 3 runs (9 atoms, 3×3×3 k-mesh): from 6 s (bands at 21 k-points) to 46 s (bands at 156 k-points) on 16 vCPUs, summing to 71 s.", "BoltzTraP2, band interpolation and Boltzmann transport (9 atoms, 9 bands, 258 irreducible k-points): 5 s on 4 vCPUs (AMD EPYC).", "BoltzTraP2, band interpolation and search for valleys (9 atoms, 9 bands, 258 irreducible k-points): 3 s on 4 vCPUs (AMD EPYC).", "Together these used 22 vCPU-minutes."]}}